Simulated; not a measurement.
{"material": "amorphous SiO₂/largely crystalline HfO₂ with an oxide layer of 50% Bi and 50% Zr", "family": "dipole layers between amorphous silica and largely crystalline hafnia", "design": {"dopant": "Bi", "codopant": "Zr", "share": 50}, "added_cations_1e14_per_cm2": {"Bi": 3.63, "Zr": 3.63}, "method": "Learned potentials made this structure. NEP89 quenched the two films, and PET-MAD relaxed them, and then, with every mass set to 25 u, melted the middle of the stack at 5000 K, held it at 3200 K for 4.5 ps, cooled it to 1400 K in 9 ps and then to 100 K, and relaxed it. r²SCAN at 500 eV (PAW, Γ point, dipole correction) then relaxed it for up to 12 steps, towards 0.12 eV/Å. Atoms tagged 0 stayed where the potentials put them, and those tagged 2 moved as one body. The undoped stacks' and crystalline oxides' values were calculated beforehand in the DFT code, with the same PAW files. A threshold shift is the vacuum step of a blank, which is the same stack with a layer of HfO₂, less this stack's.", "check_against_measurements": "This method missed its check: for six elements, differences between mean shifts were 0.32 V off, where 0.25 was allowed and predicting no change gives 0.44. That supports a large change's direction, and not its size. The other quantities are unchecked. No measured shift was compared for Bi. No measured shift was compared for Zr.", "limits": "There is no silicon channel, gate metal or fixed charge, and the layer was put at the interface by hand. The potentials have no explicit long-range electrostatics. PET-MAD's energies favour large dipoles more than r²SCAN's do, so it probably exaggerates differences between layers. The slab's free faces can set its gap. The melt's height is fixed by an assumed volume for each oxide, which the added thickness mostly repeats.", "note": "This is one small glass. Its step scatters from glass to glass by 0.6 to 1.2 V, depending on the layer, so only the mean of many is a prediction. A state's shares are as the DFT code divides it among the atoms, and another division would give other shares.", "zero_of_the_shifts": "The blank only adds HfO₂ to HfO₂, which should shift nothing, yet its vacuum step lies 0.26 ± 0.05 V from that of the stack with no layer, for an unknown cause. So the zero of these shifts is unsure by about that much, and those from the blank were mostly more negative than the measured ones.", "threshold_shift_of_all_cells_V": {"mean": -0.333, "standard_error": 0.068, "cells": 127, "mean_from_the_stack_with_no_layer": -0.069}, "r2SCAN": {"vacuum_step_hafnia_less_silica_eV": -0.949, "slab_gap_eV": 3.538, "highest_filled_state_shares": {"Si": 0.0, "O": 0.95, "Hf": 0.05, "Bi": 0.0, "Zr": 0.0}, "lowest_empty_state_shares": {"Si": 0.01, "O": 0.41, "Hf": 0.01, "Bi": 0.5, "Zr": 0.07}, "threshold_shift_V": -0.835, "largest_force_left_eV_per_angstrom": 0.084, "dopants": {"Bi": {"effective_coordination_number": 3.18, "oxygen_bond_angstrom": 2.158, "share_of_its_oxygens_on_Si": 0.46, "share_of_its_oxygens_on_Hf": 0.46}, "Zr": {"effective_coordination_number": 5.49, "oxygen_bond_angstrom": 2.109, "share_of_its_oxygens_on_Si": 0.35, "share_of_its_oxygens_on_Hf": 0.6}}, "Si_O_Si_bridges": 40, "oxygens_on_one_Si": 16, "O_O_bonds": 0}, "structure_from_the_learned_potentials": {"cell_angstrom": [10.5, 10.5, 30.0], "elements": "Si Si Si O O Si O Si O O O O O Si O Si O Si O O O Si O O Si O O O O O Si Si Si O Si Si O Si O O O O Si O Si O O O O O Si Si O O O Si Si O O O Si O O Si O O O O O O O O O O Hf O Hf Hf Hf O O Hf O O O O O O Hf Hf O Hf Hf O O Hf Hf O O Hf Hf Hf O O O Hf O Hf O Hf Hf O O O O O Hf O O Hf O O O O O O O O O O Hf O O O O O Hf O O Hf O O O Hf O O Bi Zr O O O Zr O Bi Zr O O Bi Bi O O O Zr O O O", "tags": "0111111110000101010111011111001000110011111001111100000000010000100101112111222211211221122121221212212121112212111211221111212112112221212222211111111111111111111111", "positions_angstrom": [[6.223, 4.49, 6.772], [5.347, 4.783, 9.469], [7.423, 1.525, 12.213], [3.84, 2.635, 12.651], [7.678, 1.441, 16.452], [2.428, 5.377, 9.846], [1.164, 4.917, 9.033], [6.505, 2.029, 17.418], [1.372, 8.375, 16.784], [4.187, 0.811, 6.121], [7.568, 8.087, 6.223], [6.368, 3.982, 8.3], [7.666, 4.291, 6.024], [4.147, 6.618, 13.799], [9.73, 7.758, 7.704], [4.45, 1.166, 12.258], [4.166, 2.169, 8.316], [4.343, 9.931, 16.308], [9.373, 4.705, 7.959], [8.495, 1.024, 13.387], [3.561, 0.055, 12.959], [2.656, 9.215, 12.815], [4.89, 8.663, 6.577], [8.111, 6.164, 13.965], [7.192, 7.441, 14.292], [5.778, 6.201, 10.272], [6.248, 9.068, 10.667], [3.89, 8.107, 9.769], [3.679, 10.112, 8.415], [10.27, 10.38, 7.432], [7.172, 10.129, 9.739], [9.988, 9.17, 8.446], [6.169, 7.696, 7.032], [6.127, 0.39, 8.597], [5.471, 7.801, 9.941], [4.028, 4.068, 11.911], [9.416, 6.224, 5.675], [9.2, 7.764, 6.17], [10.104, 3.952, 13.262], [2.636, 4.469, 11.182], [3.642, 7.908, 12.929], [1.9, 6.846, 10.304], [2.224, 8.394, 9.987], [8.571, 9.499, 9.123], [10.389, 3.931, 8.971], [5.609, 6.964, 14.48], [7.66, 0.774, 10.795], [7.521, 3.114, 12.119], [3.823, 5.207, 8.962], [6.388, 8.645, 18.731], [9.216, 4.729, 6.328], [3.746, 9.859, 6.795], [6.428, 7.874, 8.656], [5.076, 3.48, 6.167], [2.205, 9.547, 6.254], [0.645, 10.102, 6.099], [0.906, 2.618, 6.429], [0.977, 9.071, 9.066], [0.717, 1.18, 5.627], [5.155, 3.801, 10.749], [3.995, 2.358, 6.695], [5.842, 6.102, 6.734], [2.51, 2.918, 6.303], [4.596, 0.791, 9.078], [4.395, 0.947, 10.651], [0.59, 2.769, 8.049], [10.373, 3.712, 5.752], [2.107, 9.31, 11.294], [10.183, 8.895, 5.404], [5.188, 2.587, 16.706], [5.973, 1.075, 12.801], [4.409, 5.28, 12.903], [9.772, 4.628, 22.774], [4.864, 0.682, 20.822], [8.046, 9.945, 19.333], [0.866, 3.444, 20.586], [1.023, 0.493, 23.067], [6.272, 8.402, 24.164], [2.768, 3.155, 24.166], [6.272, 9.875, 22.775], [4.56, 5.796, 17.186], [9.892, 2.214, 20.438], [6.271, 1.903, 22.582], [0.928, 8.533, 20.689], [7.033, 3.211, 18.375], [4.52, 1.858, 24.539], [1.022, 1.863, 24.54], [0.74, 0.658, 20.752], [6.4, 2.166, 20.489], [9.772, 3.157, 24.167], [2.773, 9.878, 22.781], [9.789, 7.357, 20.489], [6.269, 3.154, 24.166], [4.629, 8.454, 20.69], [1.022, 7.111, 24.54], [9.775, 8.406, 24.168], [1.068, 9.966, 15.648], [2.772, 1.906, 22.581], [4.433, 6.002, 20.884], [4.522, 0.491, 23.066], [4.519, 5.74, 23.06], [4.674, 9.963, 19.335], [6.275, 7.152, 22.577], [2.686, 6.31, 18.948], [8.018, 1.859, 24.538], [0.842, 10.023, 19.162], [5.754, 10.283, 15.626], [1.033, 4.76, 19.139], [8.023, 7.108, 24.533], [1.021, 5.745, 23.064], [6.323, 7.321, 20.56], [1.018, 4.305, 24.593], [3.059, 10.374, 15.471], [1.061, 6.052, 20.891], [2.763, 9.294, 19.254], [4.52, 4.3, 24.588], [8.17, 4.76, 19.093], [9.825, 5.974, 19.007], [9.778, 1.908, 22.583], [2.772, 8.404, 24.166], [1.155, 5.366, 17.013], [9.443, 0.881, 18.76], [7.823, 5.713, 17.129], [6.416, 0.847, 18.68], [8.02, 4.301, 24.589], [5.021, 3.444, 20.173], [9.774, 9.878, 22.78], [6.28, 5.954, 19.032], [8.03, 5.978, 20.875], [6.271, 4.625, 22.774], [2.707, 7.569, 20.566], [7.996, 0.682, 20.911], [4.523, 7.106, 24.533], [2.77, 7.155, 22.58], [9.782, 7.157, 22.58], [2.825, 3.678, 18.467], [8.02, 5.74, 23.062], [7.991, 8.51, 20.764], [2.769, 4.628, 22.778], [8.022, 0.49, 23.067], [4.524, 9.548, 24.591], [8.02, 9.55, 24.592], [1.024, 9.554, 24.596], [4.365, 4.933, 19.125], [9.881, 3.425, 18.523], [4.06, 0.431, 17.629], [8.765, 4.74, 11.88], [6.158, 7.023, 17.172], [7.449, 8.81, 13.481], [9.682, 8.824, 18.908], [0.626, 1.614, 15.09], [7.662, 10.186, 14.982], [4.393, 8.396, 16.879], [3.071, 2.284, 16.815], [9.755, 1.88, 16.834], [1.157, 0.769, 17.447], [9.789, 3.532, 10.386], [0.095, 1.95, 13.117], [9.542, 5.554, 15.798], [8.131, 3.322, 20.633], [7.437, 8.07, 15.833], [9.489, 10.254, 15.85], [2.572, 6.748, 16.806], [9.349, 3.53, 15.903], [1.364, 9.27, 13.777], [3.032, 6.358, 14.906]]}, "structure_after_r2SCAN": {"cell_angstrom": [10.5, 10.5, 30.0], "elements": "Si Si Si O O Si O Si O O O O O Si O Si O Si O O O Si O O Si O O O O O Si Si Si O Si Si O Si O O O O Si O Si O O O O O Si Si O O O Si Si O O O Si O O Si O O O O O O O O O O Hf O Hf Hf Hf O O Hf O O O O O O Hf Hf O Hf Hf O O Hf Hf O O Hf Hf Hf O O O Hf O Hf O Hf Hf O O O O O Hf O O Hf O O O O O O O O O O Hf O O O O O Hf O O Hf O O O Hf O O Bi Zr O O O Zr O Bi Zr O O Bi Bi O O O Zr O O O", "tags": "0111111110000101010111011111001000110011111001111100000000010000100101112111222211211221122121221212212121112212111211221111212112112221212222211111111111111111111111", "positions_angstrom": [[6.223, 4.49, 6.772], [5.361, 4.764, 9.474], [7.457, 1.375, 12.309], [3.862, 2.563, 12.635], [7.992, 1.038, 16.537], [2.446, 5.336, 9.842], [1.17, 4.905, 9.032], [6.836, 1.638, 17.515], [1.668, 8.067, 16.958], [4.187, 0.811, 6.121], [7.568, 8.087, 6.223], [6.368, 3.982, 8.3], [7.666, 4.291, 6.024], [4.286, 6.533, 13.766], [9.73, 7.758, 7.704], [4.46, 1.086, 12.263], [4.166, 2.169, 8.316], [4.644, 9.551, 16.374], [9.373, 4.705, 7.959], [8.524, 0.791, 13.46], [3.542, -0.004, 12.971], [2.732, 9.091, 12.83], [4.89, 8.663, 6.577], [8.259, 5.822, 14.078], [7.392, 7.155, 14.319], [5.774, 6.186, 10.269], [6.244, 9.048, 10.671], [3.889, 8.1, 9.75], [3.679, 10.112, 8.415], [10.27, 10.38, 7.432], [7.167, 10.115, 9.745], [9.988, 9.17, 8.446], [6.169, 7.696, 7.032], [6.127, 0.39, 8.597], [5.466, 7.785, 9.94], [4.056, 3.99, 11.889], [9.416, 6.224, 5.675], [9.2, 7.764, 6.17], [10.23, 3.751, 13.367], [2.667, 4.416, 11.168], [3.754, 7.812, 12.893], [1.927, 6.808, 10.299], [2.223, 8.362, 9.99], [8.571, 9.499, 9.123], [10.389, 3.931, 8.971], [5.786, 6.833, 14.322], [7.676, 0.71, 10.843], [7.623, 2.961, 12.278], [3.837, 5.166, 8.958], [6.75, 8.235, 18.823], [9.216, 4.729, 6.328], [3.746, 9.859, 6.795], [6.428, 7.874, 8.656], [5.076, 3.48, 6.167], [2.205, 9.547, 6.254], [0.645, 10.102, 6.099], [0.906, 2.618, 6.429], [0.977, 9.071, 9.066], [0.717, 1.18, 5.627], [5.2, 3.755, 10.737], [3.995, 2.358, 6.695], [5.842, 6.102, 6.734], [2.51, 2.918, 6.303], [4.596, 0.791, 9.078], [4.395, 0.9, 10.653], [0.59, 2.769, 8.049], [10.373, 3.712, 5.752], [2.111, 9.219, 11.334], [10.183, 8.895, 5.404], [5.499, 2.222, 16.866], [5.971, 0.969, 12.823], [4.452, 5.178, 12.889], [10.13, 4.161, 22.869], [5.216, 0.233, 20.915], [8.394, 9.518, 19.428], [1.203, 3.039, 20.674], [1.381, 0.026, 23.162], [6.63, 7.934, 24.259], [3.126, 2.688, 24.261], [6.63, 9.408, 22.87], [4.89, 5.441, 17.256], [10.247, 1.789, 20.536], [6.63, 1.436, 22.676], [1.274, 8.109, 20.776], [7.465, 2.826, 18.382], [4.878, 1.391, 24.634], [1.38, 1.396, 24.634], [1.08, 0.226, 20.817], [6.751, 1.723, 20.615], [10.13, 2.69, 24.262], [3.131, 9.411, 22.876], [10.14, 6.936, 20.594], [6.627, 2.686, 24.261], [4.987, 8.016, 20.753], [1.38, 6.644, 24.635], [10.133, 7.939, 24.263], [1.332, 9.609, 15.753], [3.13, 1.438, 22.676], [4.789, 5.546, 20.97], [4.88, 0.024, 23.161], [4.878, 5.272, 23.155], [5.012, 9.539, 19.407], [6.633, 6.684, 22.672], [3.035, 5.914, 19.038], [8.376, 1.391, 24.632], [1.19, 9.592, 19.227], [6.034, 9.957, 15.678], [1.382, 4.355, 19.23], [8.381, 6.641, 24.628], [1.379, 5.277, 23.158], [6.679, 6.887, 20.665], [1.376, 3.838, 24.688], [3.349, 9.908, 15.513], [1.425, 5.628, 20.984], [3.108, 8.891, 19.373], [4.878, 3.832, 24.682], [8.512, 4.361, 19.171], [10.174, 5.555, 19.113], [10.136, 1.44, 22.678], [3.131, 7.936, 24.261], [1.485, 5.031, 17.07], [9.761, 0.473, 18.85], [8.199, 5.405, 17.224], [6.741, 0.458, 18.768], [8.378, 3.834, 24.684], [5.421, 3.011, 20.165], [10.132, 9.411, 22.874], [6.628, 5.536, 19.12], [8.375, 5.535, 20.972], [6.629, 4.158, 22.869], [3.055, 7.148, 20.674], [8.339, 0.236, 21.009], [4.881, 6.639, 24.628], [3.129, 6.688, 22.674], [10.14, 6.69, 22.675], [3.155, 3.279, 18.544], [8.379, 5.273, 23.157], [8.338, 8.076, 20.863], [3.127, 4.16, 22.873], [8.38, 0.022, 23.161], [4.882, 9.081, 24.686], [8.378, 9.083, 24.687], [1.382, 9.086, 24.691], [4.719, 4.529, 19.19], [10.265, 3.011, 18.589], [4.348, 0.04, 17.703], [8.862, 4.582, 12.002], [6.498, 6.658, 17.291], [7.798, 8.503, 13.532], [10.019, 8.402, 19.015], [0.822, 1.277, 15.185], [7.952, 9.86, 15.05], [4.741, 8.045, 17.009], [3.394, 1.898, 16.907], [10.037, 1.547, 16.962], [1.465, 0.405, 17.52], [9.814, 3.487, 10.379], [0.155, 1.721, 13.262], [9.84, 5.196, 15.809], [8.478, 2.884, 20.696], [7.619, 7.716, 15.879], [9.76, 9.826, 15.93], [2.879, 6.429, 16.911], [9.586, 3.187, 16.005], [1.481, 9.03, 13.838], [3.258, 6.292, 14.966]]}, "run_times": ["melt and quench of 2 cells with the learned potential PET-MAD, 64 runs (166 atoms): 2,964 to 5,564 s each on 4 vCPUs (AMD EPYC).", "r²SCAN relaxation, 128 runs (166 atoms): 110 to 725 s each on 16 vCPUs (AMD EPYC, Intel Xeon).", "HSE06 single point, 4 runs (166 atoms): 494 to 808 s each on 16 vCPUs (AMD EPYC, Intel Xeon)."]}